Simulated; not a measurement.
{"step": "O–H → H on another O, sought towards the channel's middle, in a cell of charge +1", "site": "one of the stack's own O atoms", "place": "5.6 Å into the amorphous HfO₂ from interface 2, amorphous InGaZnO₄ over amorphous HfO₂", "stack": "amorphous HfO₂ on amorphous InGaZnO₄", "series": ["a proton's hop in amorphous HfO₂, towards the channel's middle, in a stack of amorphous HfO₂ on amorphous InGaZnO₄, by its depth at interface 2, amorphous InGaZnO₄ over amorphous HfO₂"], "model": "The clean cell has 260 atoms and is 11.0 × 11.0 Å in the plane. It repeats 14 Å of amorphous InGaZnO₄ and 12 Å of amorphous HfO₂, with no vacuum. The periodic stack has 14 Å of amorphous InGaZnO₄ and 12 Å of amorphous HfO₂, with two abrupt interfaces and no hydrogen. Both glasses were melted and quenched together, with walls to keep their cations from mixing, on the learned potential NEP89, and then annealed on the learned potential PET-MAD, while a restraint kept the layers from polarising along the normal. This one was chosen from 8 that r²SCAN relaxed, by their energies, gaps, built-in fields and odd coordinations. r²SCAN aged it by keeping whichever of 280 local disturbances lowered it, and relaxed its atoms and its period at a fixed area. It is one model of many possible local structures.", "method": "Plane-wave PAW DFT in our DFT code, with waves that fade out about a cutoff of 510 eV and end at 561, the one k-point (¼, ¼, ¼) and 0.01 eV of Gaussian smearing. A model of springs sketched routes for this step, with its possible partners and the sides from which they meet. PET-MAD and another learned potential followed those, and proposed 2 routes. The meta-GGA r²SCAN took a single point at each one's top, and relaxed the ends of each, with all atoms free in a fixed lattice. It ran a climbing-image nudged elastic band of five inner images on 1 of them. The screened hybrid HSE06 then relaxed that route's ends and band again. The values in the double range-separated hybrid HISS are single points on HSE06's structures. A charge's periodic images are removed by this study's own solution of Komsa and Pasquarello's model for layered dielectrics. A band edge is the bulk's in the same functional, lined up by the potential in its layer. Every functional's start, top and end were solved with a search for lower electronic states. This is one step at one site of one model, and another mechanism can be lower. The energies have no vibrations, tunnelling or temperature.", "known_errors": "Against 10 measured activation energies of H₂'s reaction with dangling bonds and of the H's loss, with zero-point terms, HSE06 was 0.35 eV off on average (16% of their size). That missed our marks, but beat predicting no change between like cases. The others' mean misses were: HISS 0.36 eV (17%), r²SCAN 0.39 eV (18%). At the Si and Ge of a channel, its barriers counted from H₂ in the gas were on average 0.33 eV too low (21%), and its energies to free an H atom 0.48 eV too high (18%). Some of the measured barriers count from H₂ dissolved in the oxide, which could move that first error by 0.1 eV (6%) either way. Those are all in Si, SiGe, SiC or SiO₂, and no other material's, passivant's or step's energy was checked. In 162 cases drawn at random, a wider search from another seed found a top over 0.1 eV lower in r²SCAN for 11, by up to 1.05 eV (65% of its barrier). In 124 cases, VASP's r²SCAN barrier on the same structures differed by 0.01 eV on average (0.9%).", "notes": ["The two paths differ in whether Zn53–O99 and Hf156–H261 change, so some of the functionals' spread may come from that."], "conventions": "The reaction energy is the end's less the start's. Each is this route's own local minimum, with the reactants or the products side by side, and their lowest form can lie well under it. Atoms keep their numbers in the clean stack, but for added ones and the site's own H, which follow those, and z runs across the layers. Each near atom is given in one periodic image, so a bond may cross the cell's edge. An IAO charge is an atom's charge in our DFT code's intrinsic atomic orbitals. This thin cell's gap is wider than the bulk's, so it can hold a carrier on atoms that it would leave in a thick layer.", "bonds_in_HSE06": {"broken": ["O254–H261"], "formed": ["Zn53–O67", "Hf156–O254", "Hf176–H261", "O216–H261"]}, "barrier_eV": {"HSE06": 1.16, "HISS": 1.27, "r²SCAN": 1.11}, "reverse_barrier_eV": {"HSE06": 1.58, "HISS": 1.68, "r²SCAN": 1.53}, "reaction_energy_eV": {"HSE06": -0.43, "HISS": -0.41, "r²SCAN": -0.43}, "agreement_of_the_functionals": {"spread_of_the_barrier": "0.16 eV, or 14% of HSE06's barrier", "all_give_the_reaction_energy_one_sign": true}, "paths": {"HSE06": {"distance_along_it_angstrom": [0.0, 0.81, 1.61, 2.22, 2.8, 3.36, 3.93], "uncorrected_energy_eV": [0.0, 0.33, 1.16, 0.56, 0.08, -0.27, -0.41], "lengths_angstrom": {"Zn53–O67": [2.55, 2.52, 2.51, 2.49, 2.45, 2.39, 2.23], "O138–H261": [2.76, 2.11, 1.2, 0.98, 1.01, 1.39, 1.64], "Hf156–O254": [2.63, 2.39, 2.26, 2.19, 2.18, 2.18, 2.18], "Hf176–H261": [2.91, 2.51, 2.15, 2.32, 2.37, 2.33, 2.46], "O216–H261": [2.7, 2.34, 2.12, 1.92, 1.58, 1.04, 0.98], "O254–H261": [0.98, 0.96, 1.29, 1.96, 2.38, 2.46, 2.51]}}, "r²SCAN": {"distance_along_it_angstrom": [0.0, 0.82, 1.58, 2.13, 2.77, 3.29, 3.87], "uncorrected_energy_eV": [0.0, 0.34, 1.11, 0.59, 0.05, -0.24, -0.42], "lengths_angstrom": {"Zn53–O67": [2.51, 2.46, 2.44, 2.42, 2.37, 2.33, 2.18], "Zn53–O99": [2.19, 2.23, 2.25, 2.26, 2.28, 2.32, 2.52], "O138–H261": [2.76, 2.08, 1.21, 0.99, 1.01, 1.34, 1.64], "Hf156–O254": [2.6, 2.38, 2.26, 2.2, 2.18, 2.18, 2.18], "Hf156–H261": [2.44, 2.46, 2.7, 2.82, 2.93, 2.84, 2.74], "Hf176–H261": [2.91, 2.5, 2.16, 2.31, 2.38, 2.32, 2.46], "O216–H261": [2.72, 2.33, 2.13, 1.97, 1.6, 1.08, 0.99], "O254–H261": [0.98, 0.97, 1.3, 1.9, 2.39, 2.46, 2.52]}}}, "hydrogen's_vibrations_in_r²SCAN": {"moving_atoms_with_all_others_held": ["H261"], "harmonic_modes_per_cm": {"start": [917, 961, 3273], "top": ["1284i", 1319, 1577], "end": [826, 1020, 3169]}, "zero_point_energy_to_add_eV": {"barrier": {"H": -0.14, "D": -0.099}, "reverse_barrier": {"H": -0.131, "D": -0.093}, "reaction_energy": {"H": -0.008, "D": -0.006}}}, "rates": {"about": "Estimates as (kT/h) exp(−barrier/kT), with any zero-point term above, and with no entropy or tunnelling. They are for atoms that already lie as at that end, so the supply of a reactant isn't in them. A barrier under 0.15 eV has none, nor has a path with no top between its ends, or an end that is held or that lies over a dip. The isotope ratio is from the harmonic partition functions of the modes above. An error of 0.1 eV is a factor of 18 at 125 °C, and of 6 at 400 °C.", "forward at 125 °C": {"log10_per_second": {"HSE06": 0.0, "HISS": -1.4, "r²SCAN": 0.6}, "spread_in_decades": 2.0, "rate_over_that_with_D_for_every_moving_H": 3.6}, "forward at 400 °C": {"log10_per_second": {"HSE06": 5.5, "HISS": 4.7, "r²SCAN": 5.9}, "spread_in_decades": 1.2, "rate_over_that_with_D_for_every_moving_H": 2.3}, "reverse at 125 °C": {"log10_per_second": {"HSE06": -5.4, "HISS": -6.7, "r²SCAN": -4.8}, "spread_in_decades": 1.9, "rate_over_that_with_D_for_every_moving_H": 3.3}, "reverse at 400 °C": {"log10_per_second": {"HSE06": 2.3, "HISS": 1.5, "r²SCAN": 2.7}, "spread_in_decades": 1.2, "rate_over_that_with_D_for_every_moving_H": 2.2}}, "electrons_in_HSE06": {"gap of amorphous InGaZnO₄, eV": 2.62, "start": {"iao_charges": {"H261": 0.37, "O138": -0.74, "O254": -0.76}}, "top": {"iao_charges": {"H261": 0.36, "O138": -0.77, "O254": -0.8}}, "end": {"iao_charges": {"H261": 0.37, "O138": -0.79, "O254": -0.79}}}, "ends_in_HSE06": {"start": [{"atom": "H261", "bonds_angstrom": {"O254": 0.977}}, {"atom": "O138", "bonds_angstrom": {"Hf165": 2.005, "Hf157": 2.058, "Hf176": 2.153}, "bond_angles_degrees": [109.0, 115.7, 129.8]}, {"atom": "O254", "bonds_angstrom": {"H261": 0.977, "Hf167": 2.134, "Hf176": 2.225}, "bond_angles_degrees": [113.8, 120.2, 125.8]}], "end": [{"atom": "H261", "bonds_angstrom": {"O216": 0.983, "Hf176": 2.458}, "bond_angles_degrees": [81.3]}, {"atom": "O138", "bonds_angstrom": {"Hf165": 2.026, "Hf157": 2.123, "Hf176": 2.246}, "bond_angles_degrees": [107.1, 111.8, 132.7]}, {"atom": "O254", "bonds_angstrom": {"Hf167": 2.052, "Hf176": 2.123, "Hf156": 2.178}, "bond_angles_degrees": [110.0, 113.4, 121.0]}]}, "near_atoms_in_HSE06_angstrom": {"start": {"H261": [-0.01, -1.07, -0.75], "O138": [-0.52, 1.35, 0.48], "O254": [0.83, -0.6, -0.94], "O216": [1.07, -0.4, 1.64], "Hf176": [1.59, 1.19, 0.12], "Hf165": [-1.69, 1.22, -1.14], "Hf156": [1.13, -2.43, 0.93], "O226": [-0.73, -2.48, -0.11], "O223": [-2.63, -0.53, -0.77], "O187": [-1.0, 0.58, -2.97], "O221": [2.75, 0.67, -1.74], "O131": [1.2, 3.03, -0.82], "Hf157": [-1.54, 2.36, 1.96], "Hf167": [2.18, -1.39, -2.39], "O258": [-2.65, -1.22, 2.05], "O86": [-0.09, 1.7, 3.17], "O126": [3.42, 0.59, 0.8], "O71": [-2.91, 2.44, 0.26], "O246": [1.5, -3.27, -1.08], "O108": [0.24, -2.54, 2.86], "Hf148": [0.92, -0.27, 3.63], "O140": [-1.39, 3.22, -1.77], "O243": [0.42, -2.33, -3.23], "Hf160": [-0.51, -3.75, -1.81], "O205": [-0.97, 4.09, 1.12], "O92": [3.74, -2.05, -1.27], "Zn53": [3.73, 0.17, 4.78], "O67": [5.44, 1.74, 3.74]}, "top, those over 0.1 Å from the start": {"H261": [0.0, 0.0, 0.0], "O138": [-0.46, 1.04, 0.38], "O254": [0.89, -0.66, -0.66], "O216": [1.17, -0.36, 1.73], "Hf176": [1.77, 1.23, 0.09], "Hf156": [1.08, -2.31, 0.88], "O226": [-0.81, -2.61, -0.06], "Hf167": [2.07, -1.37, -2.31], "O126": [3.53, 0.59, 0.8], "O205": [-0.94, 3.99, 1.09]}, "end, those over 0.1 Å from the start": {"H261": [0.1, 0.07, 1.46], "O254": [1.17, -0.78, -0.64], "O216": [0.92, -0.35, 1.79], "Hf176": [1.69, 1.19, -0.04], "Hf156": [1.07, -2.41, 0.8], "O226": [-0.78, -2.62, -0.12], "O221": [2.78, 0.72, -1.82], "O246": [1.49, -3.36, -1.12], "O108": [0.15, -2.61, 2.75], "Hf148": [0.98, -0.2, 3.87], "Zn53": [3.94, 0.35, 4.73]}}, "run_times": ["r²SCAN relaxation in our DFT code (260 atoms): 120 s on 16 vCPUs (AMD EPYC).", "r²SCAN single point with a search for lower states in our DFT code, 4 runs (260 to 261 atoms): 162 to 227 s each on 32 vCPUs (AMD EPYC).", "sketches of the reaction's routes from a model of springs: 6 s on 2 vCPUs (AMD EPYC).", "searches for saddles and their ends with a learned potential, and not DFT (261 atoms): 16 s on one shared H100.", "r²SCAN single point in our DFT code, 2 runs (261 atoms): 60 to 63 s each on 16 vCPUs (AMD EPYC).", "r²SCAN relaxation of a reaction's end in our DFT code, 4 runs (261 atoms): 156 to 167 s each on 16 vCPUs (AMD EPYC).", "search of the reaction's routes with the learned potential PET-MAD (261 atoms): 326 s on 16 vCPUs (AMD EPYC).", "r²SCAN elastic band in our DFT code (261 atoms): 585 s on 32 vCPUs (AMD EPYC).", "HSE06 relaxation in our DFT code (260 atoms): 395 s on 32 vCPUs (AMD EPYC).", "HSE06 single point with a search for lower states in our DFT code, 3 runs (260 to 261 atoms): 63 to 70 s each on one H100.", "HSE06 relaxation of a reaction's end in our DFT code, 2 runs (261 atoms): 21 s each on one H200.", "HSE06 elastic band in our DFT code (261 atoms): 116 s on one H100.", "HSE06 single point with a search for lower states in our DFT code (261 atoms): 64 s on one H200.", "HISS single point with a search for lower states in our DFT code, 4 runs (260 to 261 atoms): 79 to 98 s each on one H200.", "r²SCAN displacements of hydrogen in our DFT code, 3 runs (261 atoms): 224 to 318 s each on 16 vCPUs (AMD EPYC)."]}